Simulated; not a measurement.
{"formula": "BiRuO4", "space_group": "P2_1/c", "property": "refractive index and optical absorption", "method": {"name": "r²SCAN by independent particles, moved to HSE06's gap, without excitons, local fields, phonons or spin–orbit coupling", "program": "dft", "known_error": "We have no test on magnets, and in our tests on 54 other crystals with direct gaps over 1.2 eV, it missed the refractive index measured below the gap by 3% on average."}, "notes": ["Spin–orbit coupling, which is left out, may change the gap and this spectrum.", "The onsets share the error of HSE06's gap. In our one test on a magnet of a 4d or 5d metal HSE06's gap was about 2 eV wider than the measured one, and in 44 magnetic insulators of 3d metals it missed by 0.7 eV on average.", "The remaining notes are on the crystal's structure and ground state.", "The ground state's band edges weren't searched for again with spin–orbit coupling, so its gap with that may be too wide. The ground state's two gaps alone don't show whether spin–orbit coupling has inverted the bands.", "The magnetic orders were compared without spin–orbit coupling, which is strong on Ru, and can change which is lowest.", "r²SCAN can choose the wrong magnetic order, or give one to a crystal that really has none."], "caution": "Some of these results are doubtful; see the notes after them.", "values": {"refractive_index_at_long_wavelengths": 3.46, "electronic_permittivity": 12.0, "refractive_index_at_589_nm": 3.68, "refractive_index_at_589_nm_by_polarisation": {"along b": 3.75, "at 11° from a": 3.28, "at 23° from c": 4.01}, "birefringence_at_long_wavelengths": 0.413, "birefringence_at_589_nm": 0.723, "abbe_number": null, "onset_of_direct_absorption_at_1_per_μm_eV": 1.45, "onset_above_band_gap_eV": 0.08, "onset_of_direct_absorption_at_10_per_μm_eV": 1.57, "direct_absorption_at_589_nm_per_μm": 53, "efficiency_of_an_ideal_solar_cell_0.5_μm_thick_by_direct_absorption_percent": 30.1}, "structure": {"cell": {"a": 7.479, "b": 5.468, "c": 7.553, "beta": 101.46}, "sites": [["Bi", "4e", 0.164, 0.218, 0.3905], ["Ru", "4e", 0.3352, 0.7345, 0.2031], ["O", "4e", 0.1096, 0.5298, 0.1791], ["O", "4e", 0.1789, 0.0026, 0.134], ["O", "4e", 0.3295, 0.6565, 0.9502], ["O", "4e", 0.4431, 0.0879, 0.7874]], "relaxed_in": "r²SCAN", "starting_structure": "a calculated one from the Alexandria database"}, "ground_state": {"method": "r²SCAN", "program": "dft", "energy_above_hull_meV_per_atom": 0, "magnetic_order": "antiferromagnetic"}, "notes_on_the_results": {"notes": ["Every transition is moved up by 0.76 eV, which makes the least direct gap 1.45 eV, as in HSE06. The band gap in HSE06 is 1.37 eV, and without phonons nothing is absorbed between the two.", "The transition across r²SCAN's least direct gap is weak: its Kane energy 2|p|²/m is 0.11 eV, as a mean over polarisations. The first transition at that point whose mean Kane energy is 1 eV or more lies 3.02 eV higher.", "The polarisations' onsets lie close together: their spread, from where one reaches 1 per μm to where all do, is 0.03 eV.", "Up to 8 eV, the mean ε₂, smoothed, has peaks of 18 at 2.1 eV, 7.1 at 3.7 eV and 7.7 at 7.0 eV.", "Light of 589 nm lies above the direct gap, so the index there is the real part of a complex one, which we haven't tested and which can change fast with the wavelength. The mean index doesn't rise from 656 nm to 486, where it is 4.28 and 2.42, so it has no Abbe number.", "Sunlight (AM1.5G) offers 34.2 mA/cm² above the band gap of 1.37 eV, of which a film 500 nm thick on a mirror, with no reflection at its front, absorbs 30.7 by direct transitions. With only the radiative loss of a perfect absorber with that gap, a film's efficiency would be 30.1%. That is as uncertain as the absorption near the edge.", "The shift exceeds the gap that it corrects, so the strength of the absorption near the edge is uncertain. Where that absorption is strong, the index is uncertain too, even at long wavelengths. In a magnet one shift for all transitions is crude, and those within an ion's own shell, which colour many such crystals, are missing. With Bi, spin–orbit coupling could lower the edge by as much as 1.2 eV. If p, d or f levels of Bi form a band edge, spin–orbit coupling mixes them, which can brighten a weak or forbidden transition, though not one that parity forbids.", "HSE06 can hold up moments and open a false gap in a compound of a 4d or 5d metal that is really a metal, as many ruthenates and molybdates are.", "The remaining notes are on the crystal's structure and ground state.", "Without a U, the gap in r²SCAN of a compound with moments on an open d shell can be several times too narrow."]}, "run_times": {"this_property": ["HSE06 single point with band energies (48 atoms, 12 k-points, bands at 5 k-points, spin-polarised): 91 s on 32 vCPUs (AMD EPYC).", "r²SCAN single point with independent-particle optics, 2 runs (48 atoms, 72 k-points, spin-polarised): 1.7 min (1 k-point for the optics, 100 empty bands) and 94 min (174 empty bands) on 16 vCPUs (AMD EPYC).", "Together these used 26 vCPU-hours."]}}